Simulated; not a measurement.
{"formula": "RbCuGa2Cl8", "space_group": "P-3", "property": "spin–orbit splittings at the band edges", "method": {"name": "r²SCAN with spin–orbit coupling", "program": "dft", "known_error": "In our tests on 11 semiconductors with no atom heavier than tellurium, r²SCAN's split-off energies were typically 5% under the measured ones (in Carrier and Wei, arXiv:cond-mat/0403409), while its gaps are usually too narrow, and its spin splittings have had only one test against measurement (Sakano et al., arXiv:1205.3005)."}, "notes": ["The bands, and so the gap, were made self-consistent with spin–orbit coupling, with no atom moved.", "The crystal has an inversion, which with time reversal keeps every level twofold, so no band's spins are split.", "The remaining notes are on the crystal's structure and ground state.", "r²SCAN binds monovalent Cu in halides too weakly against divalent Cu and the metal, by 0.3 to 0.5 eV for each Cu atom in our tests against measurement. So it makes the real CuCl, CuBr and CuI unstable, and halides with less Cu too stable.", "r²SCAN+rVV10 puts Cu's and Ag's filled d levels too high, so such a compound's gap is typically 1 to 2 eV too narrow, and can close."], "values": {"r²SCAN_gap_without_the_coupling_eV": 2.13, "r²SCAN_gap_with_the_coupling_eV": 2.11, "valence_top_at": "Γ", "conduction_bottom_at": "Γ", "valence_spin_splitting_meV": 0, "valence_spin_splitting_coefficient_α_eV_Å": 0, "conduction_spin_splitting_meV": 0, "conduction_spin_splitting_coefficient_α_eV_Å": 0}, "structure": {"cell": {"a": 6.228, "c": 8.833}, "sites": [["Rb", "1a", 0, 0, 0], ["Cu", "1b", 0, 0, 0.5], ["Ga", "2d", "1/3", "2/3", 0.258], ["Cl", "2d", "1/3", "2/3", 0.0105], ["Cl", "6g", 0.0025, 0.3254, 0.3319]], "relaxed_in": "r²SCAN+rVV10", "starting_structure": "a calculated one from the Alexandria database"}, "ground_state": {"method": "r²SCAN+rVV10", "program": "dft", "energy_above_hull_meV_per_atom": 17, "magnetic_order": "none"}, "notes_on_the_results": {"notes": ["Without the coupling, neither edge is a threefold level that lies clear of the other bands, so no split-off energy is given."]}, "run_times": {"this_property": ["r²SCAN single point, 2 runs (12 atoms): 9 s (36 k-points) and 24 s (144 k-points) on 4 vCPUs (Intel Xeon).", "r²SCAN single point with band energies, 2 runs (12 atoms, 36 k-points): 14 s (bands at 10 k-points) and 20 s (bands at 38 k-points) on 4 vCPUs (Intel Xeon).", "r²SCAN+SOC single point with band energies (12 atoms, 36 k-points, with a search for the band edges over many further k-points): 40 s on 16 vCPUs (Intel Xeon).", "Together these used 15 vCPU-minutes."]}}